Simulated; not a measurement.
{"formula": "CdSnAs2", "space_group": "P-4m2", "property": "surface energy and work function", "of": {"face": "(1 0 0)", "termination": "half a plane of SnAs, with CdAs at 2.13 Å beneath it as cut"}, "method": {"name": "r²SCAN+rVV10 on a slab", "program": "dft"}, "notes": ["The cut leaves half of one plane on each side, and a face that ends in a whole plane can have very different values.", "The cut breaks 7.6 Sn–As (2.63 Å) and 3.8 Cd–As (2.62 Å) bonds per nm², for the two new faces together.", "The slab is bare and stoichiometric. A learned potential (PET-OMat) chose its cut and starting positions, from which r²SCAN+rVV10 relaxed it.", "The values leave out spin–orbit coupling."], "caution": "Some of these results are doubtful; see the notes after them.", "values": {"surface_energy_J_per_m2": null, "work_function_eV": null}, "structure": {"cell": {"a": 4.254, "c": 6.175}, "sites": [["Cd", "1a", 0, 0, 0], ["Sn", "1c", 0.5, 0.5, 0.5], ["As", "2g", 0, 0.5, 0.2482]], "relaxed_in": "r²SCAN+rVV10", "starting_structure": "a calculated one from the Materials Project", "slab": {"atoms": 32, "thickness_A": 17.0, "surface_cell": {"a": 6.17, "b": 8.51, "gamma": 90.0}}}, "ground_state": {"method": "r²SCAN+rVV10", "program": "dft", "energy_above_hull_meV_per_atom": 24, "magnetic_order": "none"}, "notes_on_the_results": {"notes": ["More than 3.5 Å below the face, neighbouring atoms move 0.5 Å against each other as the slab relaxes, so it may no longer be a piece of this crystal. So its figures are unreliable, and none is given as a value.", "The remaining notes are on the crystal's structure and ground state.", "The crystal lies 24 meV per atom above another structure of this formula, one from the Materials Project in space group I-42d.", "The ground state's bands, in r²SCAN+rVV10, touch or overlap only slightly, and that functional can close a real gap."], "on_the_method": {"known_error": "None applies, since it gives no value."}}, "run_times": {"this_property": ["The learned potential PET-OMat, first guess at the structure, which DFT may not use (4 atoms): 8 s on 4 vCPUs (AMD EPYC).", "The learned potential PET-OMat, screening and relaxations of candidate slabs, 3 runs (at most 112 atoms): from 29 s (1 face) to 2.2 min (12 faces) on 16 vCPUs, summing to 3.7 min.", "r²SCAN+rVV10 relaxation in a fixed cell, 5 runs (cell with vacuum): from 32 s (24 atoms, 36 k-points, 4 steps) to 2.3 min (32 atoms, 27 k-points, 8 steps) on 16 vCPUs (Intel Xeon), summing to 6.8 min.", "r²SCAN+rVV10 single point, 8 runs: from 10 s (8 atoms, 891 k-points) to 1.9 min (32 atoms, 52 k-points, cell with vacuum) on 16 vCPUs (Intel Xeon), summing to 6.8 min.", "r²SCAN+rVV10 single point, 2 runs (4 atoms): 68 s (1,872 k-points) and 1.8 min (1,976 k-points) on 4 vCPUs (Intel Xeon).", "r²SCAN+rVV10 single point with band energies (24 atoms, 81 k-points, bands at 10 k-points, cell with vacuum): 58 s on 16 vCPUs (Intel Xeon).", "Together these used 5.1 vCPU-hours.", "These runs were for 5 cuts of its faces together."]}}